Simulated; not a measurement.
{"material": "amorphous Si₅₂Y₂₁Mg₁₇Al₁₀ oxynitride with 20% N", "nominal_atomic_percent": {"Al": 3.96, "Mg": 6.74, "N": 12.07, "O": 48.29, "Si": 20.61, "Y": 8.32}, "how_its_cells_were_made": "The learned potential PET-MAD-S 1.6 cooled 6 melts of about 100 atoms (starting temperature 3900 to 4300 K) at 85 to 94 K/ps, with its pressure corrected to DFT's, to 45% of their starting temperature, and then to 300 K in a few ps. VASP, in r²SCAN+rVV10 without spin, then relaxed each glass's atoms and volume at 0 K. Springs kept the hot anions from pairing. So fast a quench leaves more disorder than a real glass has, and the composition may really crystallise or unmix.", "cells": 6, "density": {"method": "The volume that VASP's r²SCAN+rVV10 gave after the learned potential's quench.", "known_error": "It was 4% from the measured density (root mean square) in 45 oxide glasses and dense films.", "g_per_cm3": 3.44}, "thermal_conductivity": {"method": "Calculated by the harmonic theory of Allen and Feldman, in r²SCAN+rVV10 without spin, by our plane-wave PAW DFT code. That relaxed each cell's atoms again at its volume, to 0.003 eV/Å, and found its force constants by perturbation theory, at 500 eV and Γ. They were interpolated to 4×4×4 wavevectors, with the long-ranged forces of the Born charges. A mode's diffusivity sums its couplings to the others by the heat flux, and we gave that sum's delta function a Gaussian's standard deviation of 1.4 meV, which is four spacings of the lower half of the modes. The modes have Bose–Einstein statistics, and the structure is frozen at every temperature. Anharmonicity, the long free paths of sound waves, any electrons' heat and a film's interfaces are left out.", "known_error": "It usually reads low, and it failed its check on films. For about 55 bulk oxide glasses at room temperature, it gave a median 0.8 of the measured value, and 0.65 to 1.1 for eight in ten. About a quarter of those were measured as diffusivities, which we multiplied by our own heat capacities. For 19 oxide and nitride films the median was 0.8 too, but that range was 0.5 to 1.6, and it predicted the changes between one laboratory's films no better than assuming none. In–Zn and In–Ga–Zn oxides read 0.45 to 0.75, and no oxide of Hf or Zr could be checked. Other temperatures are nearly unchecked, and the cold values can be much lower still, as Si₃N₄'s was at 100 K.", "numerical_tests": "In tests on three to fourteen oxide cells each, other k-points, a higher cutoff or HSE06 moved the value at 300 K by under 2%. Twice the atoms moved Al₂O₃'s by 2%, and SiO₂'s by −1 ± 8%. VASP's force constants, with our own sum, agreed within 3% in two cells.", "at_300_k_w_per_m_k": 0.961, "its_standard_error_over_the_cells": 0.02, "by_cell_at_300_k_w_per_m_k": {"1": 0.958, "2": 0.879, "3": 1.02, "4": 0.987, "5": 0.974, "6": 0.95}, "thermal_diffusivity_at_300_k_mm2_per_s": 0.437, "by_temperature_w_per_m_k": {"100 K": 0.449, "150 K": 0.648, "200 K": 0.789, "250 K": 0.888, "300 K": 0.961, "400 K": 1.06, "500 K": 1.11, "600 K": 1.15}}, "minimum_thermal_conductivity": {"method": "Cahill and Pohl's formula, for comparison, with the speeds of sound from Voigt's averages of VASP's r²SCAN+rVV10 elastic constants. For those a learned potential proposed how the ions follow a strain.", "known_error": "For about 75 oxides and nitrides, the value at 300 K was a median 1.0 times the measured one, and 0.7 to 1.6 for eight in ten. Such cells' Young's moduli average about a fifth under the measured ones, so the speeds are probably a tenth low.", "longitudinal_and_transverse_speeds_km_per_s": [6.71, 3.68], "at_300_k_w_per_m_k": 1.2, "at_high_temperature_w_per_m_k": 1.5}, "thermodynamics": {"method": "Our harmonic sums over the same r²SCAN+rVV10 modes of our DFT code, at constant volume.", "known_error": "They weren't checked against measurements. They leave out anharmonicity, expansion, the glass transition and the configurational entropy.", "heat_capacity_j_per_g_k": {"100 K": 0.223, "150 K": 0.361, "200 K": 0.474, "250 K": 0.566, "300 K": 0.639, "400 K": 0.745, "500 K": 0.812, "600 K": 0.856}, "vibrational_entropy_at_300_k_j_per_k_and_mole_of_atoms": 15.1, "zero_point_energy_mev_per_atom": 91.0}, "vibrations": {"method": "Our sums over the same harmonic r²SCAN+rVV10 modes and Allen–Feldman diffusivities of our DFT code, with the cells pooled. A participation ratio is 1 where all atoms share a mode's energy equally.", "known_error": "They weren't checked against measurements. In four cells of various glasses, VASP's wavenumbers agreed within about 5 cm⁻¹ (root mean square). So small a cell describes the lowest band poorly, and overstates a localised mode's participation ratio.", "columns": ["per cent of the modes", "their mean diffusivity in mm²/s", "per cent of the conductivity at 300 K", "their mean participation ratio at Γ", "per cent of the infrared intensity at Γ, by the Born charges of every cell"], "by_wavenumber_per_cm": {"0 to 100": [4.5, 0.888, 14.0, 0.21, 0.7], "100 to 200": [13.8, 0.583, 27.0, 0.34, 3.2], "200 to 300": [14.9, 0.478, 22.2, 0.45, 6.0], "300 to 400": [13.8, 0.393, 15.2, 0.44, 7.4], "400 to 500": [12.4, 0.349, 10.5, 0.43, 11.4], "500 to 600": [9.4, 0.276, 5.4, 0.37, 7.7], "600 to 700": [6.4, 0.202, 2.2, 0.24, 7.0], "700 to 800": [4.7, 0.125, 0.8, 0.19, 6.8], "800 to 900": [5.7, 0.144, 0.8, 0.14, 15.9], "900 to 1000": [6.7, 0.188, 1.0, 0.16, 16.2], "1000 to 1100": [5.3, 0.205, 0.6, 0.12, 12.0], "1100 to 1200": [2.1, 0.17, 0.2, 0.06, 4.8], "1200 to 1300": [0.4, 0.049, 0.0, 0.03, 0.8]}}, "dielectric_response": {"method": "Perturbation theory in r²SCAN+rVV10 by our DFT code, on a shifted 2×2×2 mesh, with the ions' part from the harmonic modes at Γ. One soft mode can dominate that part in a cell, so these are medians over every cell.", "known_error": "These weren't themselves checked against measurements. In 356 oxide cells both constants were a median 2% above those of a method in VASP, whose static constant erred by about 25% against measured oxides. That one was 1.6 to 1.8 times too high for five of nine films with much La or Zr, and only 0.4 to 0.6 of the four highest measured constants, those of Nb₂O₅, SrTa₂O₆, LaLuO₃ and a bismuth borate.", "electronic_dielectric_constant": 3.16, "static_dielectric_constant": 10.2, "mean_born_charges_e": {"Al": 2.83, "Mg": 2.1, "N": -2.24, "O": -1.94, "Si": 3.15, "Y": 3.63}}, "run_times": ["r²SCAN+rVV10 relaxation, perturbation theory with a field and Allen–Feldman sums in our DFT code, 6 runs (98 to 101 atoms): 383 to 592 s each on 16 vCPUs (AMD EPYC)."]}